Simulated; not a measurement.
{"formula": "MoTe2", "space_group": "P-6m2", "property": "relaxed structure and formation energy", "method": {"name": "r²SCAN+rVV10", "program": "dft", "known_error": "On layered crystals in our tests, it missed measured formation enthalpies by 0.08 eV per atom and volumes by 1.9% on average. Its competing phases and elements may have used one too. Put on one zero, their energies agreed within 0.13 meV per atom in nine of ten, but about one magnetic run in fifty ended in another state."}, "notes": ["A learned potential took the relaxation's first steps, and DFT finished it. No distortion of lower symmetry was looked for, except any that an order of spins or orbitals brings, so the crystal may be unstable against one.", "The values with spin–orbit coupling rest on a further run, with no atom moved. All the others leave it out.", "The hull is built from a list of measured and predicted phases of these elements, in the same method. Most of those were relaxed by a learned potential and then loosely by DFT, which in a few left the potential's cell as it was.", "In our tests the cohesive energies of 22 transition metals missed by 0.4 eV per atom on average, and a compound carries its elements' errors in proportion.", "A label such as Mo1 counts that element's sites, in the structure's order.", "The formation energy is relative to bcc Mo and trigonal Te.", "Without spin–orbit coupling, a narrow gap in r²SCAN+rVV10 of a compound of Sb, Te, Hg or Tl can be too wide as well as too narrow."], "caution": "Some of these results are doubtful; see the notes after them.", "values": {"formation_energy_eV_per_atom": -0.295, "energy_above_hull_meV_per_atom": 11, "cohesive_energy_eV_per_atom": 3.96, "band_gap_eV": 0.94, "gap_is_direct": false, "least_direct_gap_eV": 1.1, "density_g_per_cm3": 7.32, "volume_Å3_per_atom": 26.55, "magnetic_order": "none", "formation_energy_with_spin_orbit_eV_per_atom": -0.286, "band_gap_with_spin_orbit_eV": 0.92, "least_direct_gap_with_spin_orbit_eV": 1.01, "dimensions_of_bonding": 2, "is_polar": false, "nearest_neighbours_Å": {"Mo–Te": 2.72}, "neighbours": {"Mo1": "6 Te at 2.72 Å [MoTe₆ trigonal prism]", "Mo2": "6 Te at 2.72 Å [MoTe₆ trigonal prism]", "Te1": "3 Mo at 2.72 Å", "Te2": "3 Mo at 2.72 Å", "Te3": "3 Mo at 2.72 Å"}, "shortest_distances_of_other_pairs_Å": {"Mo–Mo": 3.54}, "lowest_mixture_of_other_formulas": [{"formula": "MoTe3", "space_group": "P2_1/c", "share_of_atoms": 0.533, "formation_energy_eV_per_atom": -0.172, "structure_is_by_analogy": true}, {"formula": "Mo3Te4", "space_group": "R-3", "share_of_atoms": 0.467, "formation_energy_eV_per_atom": -0.291, "structure_is_from": "the Materials Project"}], "energy_above_that_mixture_meV_per_atom": -67}, "measured": ["Measured on MoTe2 (phase not stated): band gap 1.0 eV (approximate).", "Measured on MoTe2 (P63/mmc): band gap 1.0 eV (indirect, bulk).", "Measured on MoTe2 (2H): band gap 1.0 eV (approximate value).", "Measured on MoTe2 (P63/mmc): cohesive energy 4.05 eV per atom (heats of formation).", "Measured on MoTe2 (hexagonal, P63/mmc): density 7.7 g/cm³ (298 K).", "Measured on MoTe2 (2H (α), P63/mmc): density 7.8 g/cm³.", "Measured on MoTe2 (P63/mmc): density 7780 kg/m³.", "Measured on MoTe2 (P21/m): formation enthalpy -84 kJ/mol (powder, 298.15 K, quoted from O'Hare and Hope).", "Measured on MoTe2 (P63/mmc): smallest direct gap 1.06 eV (roughly, as the A exciton's energy, at an unstated temperature, by spectroscopic ellipsometry, on exfoliated multilayer flakes).", "Measured on MoTe2 (P63/mmc): smallest direct gap 1.06 eV (spectroscopic ellipsometry).", "Measured on Te2Mo (P63/mmc): volume 24.96 Å³/atom (diffraction)."], "structure": {"cell": {"a": 3.54, "c": 22.015}, "sites": [["Mo", "1a", 0, 0, 0], ["Mo", "2h", "1/3", "2/3", 0.3222], ["Te", "2g", 0, 0, 0.2406], ["Te", "2g", 0, 0, 0.4037], ["Te", "2h", "1/3", "2/3", 0.0815]], "relaxed_in": "r²SCAN+rVV10", "before_relaxation": {"source": "a calculated one from the Alexandria database", "space_group": "P-6m2", "cell": {"a": 3.555, "c": 23.233}, "sites": [["Mo", "1a", 0, 0, 0], ["Mo", "2h", "1/3", "2/3", 0.3207], ["Te", "2g", 0, 0, 0.2427], ["Te", "2g", 0, 0, 0.3986], ["Te", "2h", "1/3", "2/3", 0.0779]]}}, "notes_on_the_results": {"notes": ["In a separate calculation of its elastic constants at 0 K, a strain lowered the structure's energy, so it came out mechanically unstable. These values are for it undistorted.", "The strongest bonds, judged by their lengths, form layers, and the shortest contact between those is Te–Te at 4.06 Å.", "The crystal lies 11 meV per atom above another structure of this formula, a measured one (COD 9009147) in space group P6_3/mmc. That structure has a formation energy of −0.306 eV per atom and 25.7 Å³ per atom, and is listed with 6 atoms in its primitive cell. On its own mesh of k-points, that structure's gap is 0.9 eV in r²SCAN+rVV10 (a full calculation, which looks between those k-points, may find it up to 1 eV narrower, or closed).", "No moments survive from a start with parallel spins.", "The band gap is indirect, from A to a point near k = (0.2, 0.2, 0). The least direct gap lies at H. Here k is in the reciprocal axes of the conventional cell."]}, "run_times": {"relaxation_and_ground_state": ["The learned potential PET-MAD, first guess at the structure, which DFT may not use (9 atoms): 12 s on 4 vCPUs (AMD EPYC).", "r²SCAN+rVV10 single point, 2 runs (9 atoms): 10 s (49 k-points, spin-polarised) and 11 s (98 k-points) on 4 vCPUs (AMD EPYC).", "r²SCAN+rVV10 relaxation (9 atoms, 49 k-points, 6 steps): 13 s on 4 vCPUs (AMD EPYC).", "r²SCAN+rVV10 relaxation (9 atoms, 242 k-points, 2 steps): 8 s on 16 vCPUs (AMD EPYC).", "r²SCAN+rVV10 single point with band energies (9 atoms, 162 k-points, bands at 75 k-points): 13 s on 16 vCPUs (AMD EPYC).", "r²SCAN+rVV10 single point with band energies (9 atoms, 162 k-points, bands at 26 k-points): 18 s on 4 vCPUs (AMD EPYC).", "r²SCAN+rVV10+SOC single point with band energies (9 atoms, 98 k-points, bands at 11 k-points): 17 s on 16 vCPUs (AMD EPYC).", "Together these used 14 vCPU-minutes."]}}